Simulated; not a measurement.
{"material": "amorphous Nb₀.₉Sc₀.₁O₂.₄ on 4H-SiC", "family": "amorphous insulators on GaN and silicon carbide", "design": {"channel": "4H-SiC", "host": "Nb", "guest": "Sc", "share": 0.1, "nitrogen": 0}, "what": "one cell of amorphous Nb₀.₉Sc₀.₁O₂.₄", "formula": "Nb27Sc3O72", "method": "Quenched from the melt with the learned potential PET-MAD, which also gave the vibrations, and relaxed with its cell in r²SCAN (our DFT code). The gap with vibrations is from one snapshot, so its difference from the gap at rest is noisy. A gap is at Γ. It passes over one filled level for every 20 anions, and up to as many empty ones that are spread over fewer than ten atoms. Our DFT code is version 0.2.0, and VASP is version 6.6.1, in our patched build r10. PET-MAD gives forces in two ways, as the gradient of its energy and by a quicker direct prediction, which needn't agree with it. This cell was quenched with the gradient, and the glasses in the method's own check against measurements with the direct forces. The optical permittivity is from r²SCAN in VASP.", "check_against_measurements": {"summary": "Barriers for holes were compared with 18 photoemission values from three groups, mostly of simple oxides on GaN. A change of insulator within one group's values was 0.63 eV off, against 1.03 eV for predicting no change, but among the metal oxides alone it was hardly better than predicting no change. Barriers for electrons failed the same check (1.6 eV off, no better than no change), and oxynitrides, the interface's own dipole and the other properties are unchecked.", "properties": {"barrier for holes": {"bar": "missed, with an error in a change of 0.63 eV, where 0.5 was allowed and predicting no change gives 1.03", "least_change_taken_as_resolved": "0.65 eV"}}, "failed": {"barrier for electrons": "an error in a change of 1.63 eV, against a bar of 0.50 and 1.60 for predicting no change"}}, "known_limit": "Against 12 measured cases on GaN and SiC, ten of this method's conduction edges were within about 0.8 eV, as often high as low. MgO's was about 3 eV too low, and that of an oxide of Al and Ti 1.5 eV too high. So a change in the barrier for electrons between insulators was no better than predicting none.", "caveats": ["By our own rule, a cell is partly crystallised if its cations' strongest Bragg peak is over half a perfect crystal's. Glassy ones have 0.15 to 0.4 of it, and some lie between.", "The hybrid's gaps of these glasses can miss those of real films by about 2 eV either way. Silica's is 9.9 eV against a measured 8.9 (Afanas'ev and Stesmans, 2000), and MgO's barriers on GaN are 2.3 eV for holes and 0.1 for electrons, against a measured 1.2 and 2.8 (Supardan and colleagues, 2019)."], "quench_ps": 14.4, "partly_crystallised": false, "density_g_cm3": 3.935, "optical_permittivity_zz": 4.204, "gap_ev": {"r2scan": 3.641, "hse06": 4.647, "dielectric_dependent_pbe0": 5.302, "dielectric_dependent_pbe0_with_vibrations": 4.984}, "cations": {"Nb": {"anions_around": 5.148, "median_bond_angstrom": 1.931}, "Sc": {"anions_around": 5.667, "median_bond_angstrom": 2.082}}, "largest_force_left_ev_angstrom": 0.029, "structure_from_learned_potential": {"lattice_angstrom": [[11.818, 0.0, 0.0], [0.0, 11.818, 0.0], [0.0, 0.0, 11.818]], "sites_fractional": [["O", 0.0626, 0.7361, 0.1362], ["O", 0.3316, 0.1097, 0.3026], ["O", 0.7834, 0.2411, 0.6456], ["O", 0.3081, 0.2422, 0.6701], ["Nb", 0.8671, 0.815, 0.4375], ["Sc", 0.3088, 0.7292, 0.8262], ["O", 0.8667, 0.1398, 0.4548], ["Nb", 0.0716, 0.8844, 0.1853], ["O", 0.588, 0.0159, 0.7633], ["O", 0.7692, 0.905, 0.8282], ["Nb", 0.1297, 0.4935, 0.9642], ["O", 0.4855, 0.4601, 0.6911], ["O", 0.0161, 0.5648, 0.867], ["O", 0.6494, 0.0883, 0.5281], ["O", 0.5304, 0.7026, 0.2391], ["Nb", 0.2092, 0.13, 0.6125], ["Nb", 0.6423, 0.9953, 0.9146], ["Nb", 0.8968, 0.9028, 0.7433], ["O", 0.9605, 0.8562, 0.3124], ["Nb", 0.1637, 0.9884, 0.8926], ["O", 0.0299, 0.5266, 0.6143], ["O", 0.9121, 0.2494, 0.1351], ["O", 0.3153, 0.6344, 0.4773], ["Nb", 0.3564, 0.5718, 0.0767], ["O", 0.2728, 0.3506, 0.3019], ["O", 0.9228, 0.3741, 0.4816], ["O", 0.083, 0.188, 0.5375], ["O", 0.6426, 0.8767, 0.1826], ["O", 0.7388, 0.1468, 0.8391], ["O", 0.195, 0.9049, 0.2743], ["O", 0.711, 0.2752, 0.3632], ["O", 0.1759, 0.6924, 0.7288], ["O", 0.4517, 0.8903, 0.4282], ["Nb", 0.655, 0.1448, 0.687], ["O", 0.4048, 0.9209, 0.2115], ["O", 0.8441, 0.768, 0.126], ["O", 0.1063, 0.151, 0.2572], ["O", 0.2322, 0.6201, 0.9572], ["O", 0.986, 0.2751, 0.7191], ["O", 0.9944, 0.1343, 0.9374], ["O", 0.3227, 0.5731, 0.2312], ["Nb", 0.2896, 0.5068, 0.3799], ["Nb", 0.3227, 0.9586, 0.3706], ["Nb", 0.2497, 0.2194, 0.2246], ["O", 0.531, 0.3445, 0.2284], ["O", 0.9468, 0.003, 0.1583], ["O", 0.4836, 0.5155, 0.3785], ["Sc", 0.9852, 0.5309, 0.4491], ["O", 0.3191, 0.4124, 0.5155], ["Nb", 0.7937, 0.9138, 0.1662], ["Nb", 0.723, 0.118, 0.3915], ["O", 0.5513, 0.886, 0.9818], ["O", 0.3932, 0.731, 0.0542], ["O", 0.6675, 0.3028, 0.0658], ["O", 0.5655, 0.1131, 0.9971], ["O", 0.5382, 0.2382, 0.6965], ["O", 0.3832, 0.7874, 0.6805], ["O", 0.1271, 0.9724, 0.0561], ["Nb", 0.757, 0.4068, 0.9925], ["Nb", 0.5454, 0.2054, 0.1283], ["O", 0.4295, 0.6112, 0.8486], ["O", 0.4172, 0.3498, 0.8833], ["O", 0.1376, 0.5214, 0.3825], ["Nb", 0.3805, 0.7698, 0.5298], ["O", 0.2662, 0.4369, 0.0529], ["O", 0.866, 0.3363, 0.9096], ["O", 0.2475, 0.1183, 0.903], ["O", 0.1607, 0.2377, 0.0798], ["Nb", 0.0345, 0.6323, 0.7246], ["O", 0.9205, 0.5867, 0.2886], ["O", 0.9396, 0.6924, 0.4889], ["O", 0.02, 0.909, 0.8424], ["O", 0.1642, 0.0285, 0.7181], ["O", 0.9195, 0.7405, 0.7183], ["O", 0.0326, 0.5065, 0.0914], ["O", 0.5194, 0.3111, 0.4858], ["Nb", 0.4232, 0.3427, 0.6094], ["O", 0.1543, 0.3679, 0.8795], ["O", 0.2522, 0.8527, 0.4748], ["Nb", 0.5978, 0.6498, 0.372], ["O", 0.382, 0.2187, 0.1079], ["Nb", 0.591, 0.3888, 0.3623], ["O", 0.8077, 0.5335, 0.0748], ["O", 0.7293, 0.751, 0.3849], ["O", 0.5344, 0.6989, 0.5043], ["O", 0.6034, 0.1225, 0.2435], ["O", 0.8618, 0.8999, 0.57], ["Nb", 0.4948, 0.8286, 0.1331], ["Nb", 0.9309, 0.6224, 0.1452], ["Sc", 0.2796, 0.2744, 0.956], ["Nb", 0.5009, 0.4759, 0.8587], ["O", 0.7742, 0.9829, 0.3201], ["Nb", 0.0183, 0.1521, 0.1128], ["O", 0.4907, 0.507, 0.0352], ["O", 0.6935, 0.5162, 0.3654], ["O", 0.2691, 0.8795, 0.8879], ["O", 0.9105, 0.0653, 0.7171], ["O", 0.2954, 0.0611, 0.5048], ["Nb", 0.9291, 0.2465, 0.5623], ["O", 0.664, 0.4649, 0.8784], ["Nb", 0.9011, 0.1919, 0.8228], ["O", 0.7616, 0.9912, 0.0338]]}, "structure_after_r2scan": {"lattice_angstrom": [[11.747, -0.372, -0.076], [-0.372, 12.015, -0.03], [-0.076, -0.03, 11.358]], "sites_fractional": [["O", 0.0916, 0.7319, 0.141], ["O", 0.3497, 0.1105, 0.2799], ["O", 0.7847, 0.2348, 0.6404], ["O", 0.297, 0.2269, 0.6758], ["Nb", 0.8911, 0.793, 0.4515], ["Sc", 0.3047, 0.7342, 0.8259], ["O", 0.8552, 0.1261, 0.4399], ["Nb", 0.0697, 0.8808, 0.1838], ["O", 0.5713, 0.0179, 0.7553], ["O", 0.7491, 0.9042, 0.8348], ["Nb", 0.1157, 0.4912, 0.9557], ["O", 0.5182, 0.4735, 0.6733], ["O", 0.01, 0.5717, 0.8661], ["O", 0.631, 0.0858, 0.5224], ["O", 0.5298, 0.7026, 0.2612], ["Nb", 0.201, 0.117, 0.6037], ["Nb", 0.631, 0.0005, 0.9101], ["Nb", 0.8821, 0.8978, 0.753], ["O", 0.9823, 0.8586, 0.3366], ["Nb", 0.1626, 0.9842, 0.8884], ["O", 0.0102, 0.5084, 0.6285], ["O", 0.9174, 0.2443, 0.1558], ["O", 0.3279, 0.6375, 0.4836], ["Nb", 0.3506, 0.5589, 0.0768], ["O", 0.2878, 0.3477, 0.3157], ["O", 0.9325, 0.3587, 0.4605], ["O", 0.0763, 0.1728, 0.5257], ["O", 0.6687, 0.8108, 0.1347], ["O", 0.7312, 0.1448, 0.8391], ["O", 0.2008, 0.9221, 0.2614], ["O", 0.7013, 0.2717, 0.3868], ["O", 0.1628, 0.6981, 0.7257], ["O", 0.4668, 0.9109, 0.4435], ["Nb", 0.6448, 0.1494, 0.6848], ["O", 0.4301, 0.9123, 0.2162], ["O", 0.8925, 0.7877, 0.1277], ["O", 0.1174, 0.1553, 0.2687], ["O", 0.237, 0.6068, 0.9447], ["O", 0.9904, 0.2653, 0.7088], ["O", 0.9826, 0.143, 0.9444], ["O", 0.3287, 0.5636, 0.2373], ["Nb", 0.296, 0.5033, 0.3963], ["Nb", 0.3397, 0.9622, 0.3613], ["Nb", 0.2591, 0.2223, 0.2246], ["O", 0.5386, 0.3467, 0.238], ["O", 0.9481, 0.0021, 0.1719], ["O", 0.4859, 0.5124, 0.3973], ["Sc", 0.9883, 0.5212, 0.4541], ["O", 0.3127, 0.4198, 0.5467], ["Nb", 0.7929, 0.9134, 0.1593], ["Nb", 0.7044, 0.1135, 0.3817], ["O", 0.5372, 0.8913, 0.9802], ["O", 0.3941, 0.7196, 0.0539], ["O", 0.6608, 0.3207, 0.0524], ["O", 0.5566, 0.1184, 0.9912], ["O", 0.5406, 0.2465, 0.7135], ["O", 0.3778, 0.8082, 0.682], ["O", 0.1187, 0.9757, 0.0527], ["Nb", 0.7584, 0.4241, 0.9789], ["Nb", 0.5425, 0.218, 0.1186], ["O", 0.446, 0.6369, 0.8263], ["O", 0.3883, 0.3818, 0.8258], ["O", 0.1423, 0.5119, 0.3942], ["Nb", 0.3942, 0.7808, 0.5288], ["O", 0.2543, 0.4299, 0.0497], ["O", 0.8603, 0.3436, 0.901], ["O", 0.2417, 0.1204, 0.8941], ["O", 0.1648, 0.2313, 0.0776], ["Nb", 0.017, 0.6388, 0.7123], ["O", 0.9302, 0.6066, 0.3009], ["O", 0.9719, 0.6849, 0.5251], ["O", 0.0069, 0.9109, 0.8546], ["O", 0.1533, 0.009, 0.7069], ["O", 0.8977, 0.7374, 0.738], ["O", 0.0384, 0.5109, 0.0995], ["O", 0.4962, 0.3064, 0.4999], ["Nb", 0.4152, 0.3467, 0.6373], ["O", 0.1308, 0.362, 0.8759], ["O", 0.2666, 0.8404, 0.4478], ["Nb", 0.601, 0.6421, 0.3909], ["O", 0.3855, 0.2413, 0.089], ["Nb", 0.5897, 0.3831, 0.3847], ["O", 0.8192, 0.5452, 0.071], ["O", 0.7498, 0.7345, 0.3938], ["O", 0.5464, 0.711, 0.5201], ["O", 0.6003, 0.1318, 0.2373], ["O", 0.8699, 0.8896, 0.5741], ["Nb", 0.5036, 0.8125, 0.1314], ["Nb", 0.9479, 0.6328, 0.1483], ["Sc", 0.2682, 0.2812, 0.9376], ["Nb", 0.503, 0.5032, 0.8377], ["O", 0.7437, 0.9746, 0.3019], ["Nb", 0.0172, 0.1507, 0.1232], ["O", 0.481, 0.5021, 0.0196], ["O", 0.696, 0.511, 0.3958], ["O", 0.2647, 0.8784, 0.8928], ["O", 0.8984, 0.0593, 0.7248], ["O", 0.29, 0.0579, 0.4916], ["Nb", 0.9285, 0.2348, 0.5463], ["O", 0.6666, 0.4894, 0.8688], ["Nb", 0.8977, 0.1934, 0.8196], ["O", 0.7501, 0.0058, 0.042]]}, "run_times": ["r²SCAN and HSE06 on the channel's crystal in our DFT code (8 atoms): 8 s on 16 vCPUs (Intel Xeon).", "melt and quench of the insulator on the channel with PET-MAD, 10 runs (275 atoms): 909 to 4,362 s each on 16 vCPUs (AMD EPYC, Intel Xeon).", "r²SCAN relaxation of the stack in our DFT code, 10 runs (371 atoms): 316 to 991 s each on 16 vCPUs (Intel Xeon).", "melt, quench and vibrations of the glass with PET-MAD, on its energy's gradient, 6 runs (102 atoms): 2,711 to 4,503 s each on 4 vCPUs (AMD EPYC).", "r²SCAN relaxation of the glass in our DFT code, 6 runs (102 atoms): 198 to 515 s each on 16 vCPUs (AMD EPYC, Intel Xeon).", "levels of the glass in our DFT code, once with HSE06 and twice with dielectric-dependent PBE0, 6 runs (102 atoms): 291 to 435 s each on 16 vCPUs (AMD EPYC, Intel Xeon)."]}